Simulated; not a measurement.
{"formula": "CmOCl", "space_group": "P4/nmm", "property": "relaxed structure and formation energy", "method": {"name": "r²SCAN", "program": "dft", "known_error": "On compounds of Pa to Cm in our tests, with or without rVV10, it missed over 50 measured formation enthalpies by 0.07 to 0.08 eV per atom and 147 volumes by 2.2% on average."}, "notes": ["DFT took every step of the relaxation. No distortion of lower symmetry was looked for, except any that an order of spins or orbitals brings, so the crystal may be unstable against one.", "The values with spin–orbit coupling rest on a further run, with no atom moved and the spins started along c. All the others leave it out. With Pa to Cm we haven't tested the coupling's effect on the formation energy against measurement, and it can differ much between functionals and between programs.", "The hull is built from a list of measured and predicted phases of these elements, in the same method. Most of those were relaxed by a learned potential and then loosely by DFT, which in a few left the potential's cell as it was.", "In our tests the cohesive energies of Th to Cm missed by up to 1 eV per atom.", "The density takes Cm's mass number as 247.", "Nearly all the compounds of Cm from which the hull is built are copies of like elements' compounds, so a missing competing phase is likelier than usual.", "Curium has no stable isotope, so this crystal is radioactive.", "Its gap is called direct or indirect in the zone of the magnetic cell, which is twice as large as the crystal's primitive cell and folds its bands.", "The gap in r²SCAN is typically 20 to 30% too narrow, by our tests.", "With spin–orbit coupling a gap in r²SCAN is usually too narrow, so it needn't be nearer the real one than the gap without.", "r²SCAN can choose the wrong magnetic order, or give one to a crystal that really has none."], "structure": {"origin_choice": 2, "cell": {"a": 3.99, "c": 6.816}, "sites": [["Cm", "2c", 0.25, 0.25, 0.1748], ["O", "2a", 0.75, 0.25, 0], ["Cl", "2c", 0.25, 0.25, 0.6301]], "relaxed_in": "r²SCAN", "before_relaxation": {"source": "a guess, made by putting other elements into another crystal's structure, with its cell estimated from like compounds, by learned potentials and a fit to DFT's volumes", "space_group": "P4/nmm", "origin_choice": 2, "cell": {"a": 3.976, "c": 6.87}, "sites": [["Cm", "2c", 0.25, 0.25, 0.178], ["O", "2a", 0.75, 0.25, 0], ["Cl", "2c", 0.25, 0.25, 0.6305]]}}, "values": {"formation_energy_eV_per_atom": -3.267, "energy_above_hull_meV_per_atom": 0, "cohesive_energy_eV_per_atom": 5.91, "band_gap_eV": 3.52, "gap_is_direct": false, "least_direct_gap_eV": 3.92, "density_g_per_cm3": 9.14, "volume_Å3_per_atom": 18.09, "magnetic_order": "antiferromagnetic", "kind_of_order_is_decided_in_this_method": true, "net_moment_μB_per_formula_unit": 0.0, "formation_energy_with_spin_orbit_eV_per_atom": -3.24, "band_gap_with_spin_orbit_eV": 3.23, "dimensions_of_bonding": 3, "is_polar": false, "nearest_neighbours_Å": {"Cm–O": 2.32, "Cm–Cl": 3.1}, "neighbours": {"Cm": "4 O at 2.32 Å and 5 Cl (1 at 3.10 and 4 at 3.12 Å) [1 more Cl at 3.71 Å]", "O": "4 Cm at 2.32 Å", "Cl": "5 Cm (1 at 3.10 and 4 at 3.12 Å)"}, "shortest_distances_of_other_pairs_Å": {"Cm–Cm": 3.69}, "lowest_mixture_of_other_formulas": [{"formula": "Cm2O3", "space_group": "Ia-3", "share_of_atoms": 0.556, "formation_energy_eV_per_atom": -3.499, "structure_is_by_analogy": true}, {"formula": "CmCl3", "space_group": "P6_3/m", "share_of_atoms": 0.444, "formation_energy_eV_per_atom": -2.553}], "energy_above_that_mixture_meV_per_atom": -188}, "notes_on_the_results": {"notes": ["Through its 4 O and 5 Cl, Cm shares faces with 4 Cm, edges with 8 Cm, and corners with 4 Cm.", "The formation energy is relative to antiferromagnetic distorted double hcp Cm, O₂ molecules and Cl₂ molecules.", "Rough estimates put some other structures of this formula higher. They rest partly on a stored DFT result in the DFT code's r²SCAN+rVV10, shifted by a fit to the scale of the DFT code's r²SCAN, and partly on a structure that a learned potential relaxed, and DFT didn't.", "The relaxed crystal is itself among the listed phases, one built by analogy with a form of PuOCl."]}, "run_times": {"relaxation_and_ground_state": ["r²SCAN single point, 15 runs (spin-polarised): from 8 s (6 atoms, 96 k-points) to 33 s (6 atoms, 392 k-points) on 4 vCPUs (Intel Xeon), summing to 4.5 min.", "r²SCAN relaxation, 2 runs (spin-polarised): 55 s (6 atoms, 96 k-points, 7 steps) and 59 s (12 atoms, 50 k-points, 5 steps) on 4 vCPUs (Intel Xeon).", "r²SCAN single point with band energies (12 atoms, 196 k-points, bands at 41 k-points, spin-polarised): 10 s on 16 vCPUs (Intel Xeon).", "r²SCAN single point with band energies, 2 runs (12 atoms, spin-polarised): 19 s (32 k-points, bands at 10 k-points) and 33 s (196 k-points, bands at 6 k-points) on 4 vCPUs (Intel Xeon).", "r²SCAN+SOC single point with band energies, 2 runs (12 atoms, 32 k-points): 1.7 min (bands at 10 k-points) and 3.2 min (with a search for the band edges over many further k-points) on 16 vCPUs (Intel Xeon).", "Together these used 1.8 vCPU-hours."]}}